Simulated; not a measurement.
{"material": "amorphous Ge₂₃Se₆₈Te₉", "family": "infrared chalcogenide glasses", "design": {"base": "Se", "second": "Te", "second_percent": 9, "third": "Ge", "third_percent": 23, "fourth": null, "fourth_percent": 0}, "nominal_atomic_percent": {"Ge": 23.0, "Se": 68.0, "Te": 9.0}, "method": "One cell of this glass, which learned potentials quenched from the melt and DFT then relaxed. One cell's values scatter about the glass's. The melts were cooled under a load, which was chosen to bring six trial glasses near their measured densities. So fast a quench leaves more disorder than a real glass has, and the composition may really crystallise or unmix. VASP then calculated the cells in r²SCAN+rVV10 at one k-point, without spin. A cell counts as relaxed if no force is over 0.15 eV/Å. A learned potential proposes how the ions follow a strain or a field, and directions in which it slides are pinned. That can leave one cell's modulus a fifth too high. The moduli are Voigt's averages, an upper bound. Neighbours are counted within 0.4 Å of the sum of their covalent radii but not across four-membered rings, and their means are over the atoms. The mean bond length averages each kind of bond's median. The formation energy is from the elements' crystals and molecules, whose runs had their own cutoff and k-meshes, with no correction. The electrons' responses are plain r²SCAN's. The spectrum is of independent electrons on a finer mesh, with the empty bands raised by HSE06's shift. Tauc's line is fitted where α is 100,000 to 400,000 per cm. The index is at 1550 nm, from that spectrum alone. The index leaves out the defects' absorption, below the Tauc gap or under 0.25 eV in r²SCAN. A nearly gapless cell's index can be a fifth from the others'.", "check_against_measurements": {"summary": "Against measurements on chalcogenide films and glasses, this method's mean error, and its root-mean-square error in a change, were: density 3% low and 4% (32 cases, and 1 with no value); Young's modulus 14% low and 20% (32 cases); index 7% high and 11% (18 cases); dielectric constant κ 4% high and 24% (8 cases, and 2 with no value); Tauc gap 22% low and 29% (27 cases). Over amorphous materials of all sorts, they were 1% high and 2% for 50 bond lengths, and 1% high and 13% for 53 coordination numbers. Between like materials the Tauc gap did no better than predicting no change. There were too few cases to judge dielectric constant κ. No formation energy or thermal conductivity was compared.", "properties": {"density": {"bar": "met", "least_change_taken_as_resolved": "10%"}, "Young's modulus": {"bar": "missed, with an error in a change of 20%, against a bar of 13% and 44% for predicting no change", "least_change_taken_as_resolved": "22%"}, "refractive index": {"bar": "missed, with an error in a change of 11%, against a bar of 3.5% and 22% for predicting no change", "least_change_taken_as_resolved": "13%"}, "mean bond length": {"bar": "missed, with an error in a change of 2.7% among films, against a bar of 2% and 22% for predicting no change", "least_change_taken_as_resolved": "4%"}, "mean coordination number": {"bar": "missed, with an error in a change of 13% (15% among films), against a bar of 10% and 69% for predicting no change", "least_change_taken_as_resolved": "17%"}}, "failed": {"Tauc gap, between like materials": "an error in a change of 29%, against a bar of 9% and 24% for predicting no change"}}, "atoms_in_the_cell": {"Ge": 23, "Se": 68, "Te": 9}, "density_g_per_cm3": 4.34, "youngs_modulus_gpa": 13.57, "mean_coordination": 2.46, "mean_bond_length_angstrom": 2.409, "formation_energy_ev_per_atom": -0.119, "bulk_modulus_gpa": 11.848, "shear_modulus_gpa": 5.183, "failures": [], "structure_from_the_learned_potential": {"cubic_cell_side_angstrom": 14.659, "positions_angstrom": {"Ge": [[12.916, 0.845, 6.154], [4.786, 5.441, 10.666], [11.929, 9.824, 0.468], [11.829, 10.26, 11.681], [0.446, 12.2, 10.355], [14.474, 9.645, 2.144], [8.535, 4.215, 4.216], [8.131, 12.118, 8.171], [5.134, 3.214, 4.426], [3.804, 5.393, 1.976], [2.975, 8.515, 3.049], [10.35, 6.38, 6.535], [3.715, 1.535, 6.654], [13.272, 7.073, 6.598], [9.205, 8.461, 12.811], [2.354, 11.874, 3.32], [8.273, 9.522, 6.444], [1.995, 6.77, 8.992], [12.839, 1.553, 14.394], [9.641, 2.604, 1.207], [0.736, 4.112, 0.289], [12.956, 0.044, 9.104], [1.869, 0.743, 14.339]], "Se": [[4.228, 6.569, 14.644], [12.483, 7.949, 12.001], [9.09, 5.753, 2.511], [6.958, 14.616, 0.601], [9.99, 10.759, 7.538], [10.98, 4.49, 1.85], [11.833, 6.474, 8.378], [1.959, 11.297, 8.69], [3.243, 12.139, 12.706], [11.646, 7.575, 4.933], [4.002, 2.035, 8.973], [1.454, 5.159, 2.27], [5.859, 4.665, 12.531], [9.574, 1.418, 10.604], [5.419, 7.66, 9.902], [0.026, 8.944, 7.105], [3.328, 14.493, 12.668], [12.408, 10.742, 2.624], [13.758, 8.323, 0.33], [1.418, 11.151, 1.255], [8.755, 14.204, 7.131], [10.487, 6.723, 11.838], [2.965, 3.382, 5.368], [7.934, 12.561, 14.444], [2.201, 14.392, 6.622], [7.478, 11.605, 3.637], [12.897, 11.293, 9.809], [12.836, 2.205, 8.116], [1.006, 11.479, 12.562], [4.302, 6.771, 3.858], [2.438, 5.733, 11.058], [13.798, 2.806, 1.478], [3.038, 8.579, 0.654], [6.957, 7.766, 12.829], [7.483, 12.643, 10.424], [0.1, 1.26, 4.71], [9.504, 10.253, 11.281], [6.402, 10.763, 7.225], [2.368, 2.971, 13.674], [6.546, 4.927, 5.278], [0.724, 8.372, 3.89], [9.74, 8.933, 0.443], [12.249, 11.594, 13.589], [8.209, 7.243, 7.134], [10.595, 13.263, 4.901], [5.823, 9.869, 12.713], [3.989, 7.704, 8.02], [0.037, 5.281, 5.926], [8.271, 2.091, 3.122], [11.876, 2.787, 12.607], [5.782, 1.167, 5.48], [0.325, 8.448, 9.385], [2.483, 0.919, 1.989], [3.955, 10.348, 4.179], [10.897, 0.59, 0.752], [0.509, 12.07, 4.809], [0.384, 14.568, 10.23], [3.398, 13.067, 8.295], [8.203, 9.402, 4.066], [6.013, 14.37, 9.746], [10.126, 4.058, 5.99], [8.503, 3.346, 13.928], [13.002, 13.349, 7.14], [5.149, 3.456, 2.051], [14.343, 5.584, 13.411], [14.353, 14.471, 13.884], [10.9, 0.964, 4.875], [0.927, 4.839, 8.054]], "Te": [[13.89, 3.909, 11.555], [6.516, 1.709, 13.494], [6.12, 10.837, 0.361], [5.372, 4.14, 8.502], [9.434, 12.858, 2.615], [4.001, 13.679, 2.551], [14.067, 13.841, 3.392], [7.805, 1.3, 8.742], [10.895, 13.907, 10.521]]}}, "structure_relaxed_by_dft": {"cubic_cell_side_angstrom": 14.632, "positions_angstrom": {"Ge": [[12.854, 0.865, 6.177], [4.883, 5.456, 10.599], [11.806, 9.762, 0.422], [11.791, 10.16, 11.565], [0.468, 12.108, 10.316], [14.33, 9.671, 2.172], [8.557, 4.229, 4.199], [8.23, 12.103, 8.174], [5.135, 3.264, 4.398], [3.763, 5.431, 2.007], [2.905, 8.539, 3.103], [10.381, 6.362, 6.552], [3.693, 1.564, 6.629], [13.318, 7.073, 6.588], [9.111, 8.375, 12.69], [2.283, 11.894, 3.321], [8.303, 9.463, 6.489], [1.994, 6.673, 8.98], [12.786, 1.535, 14.358], [9.654, 2.618, 1.205], [0.761, 4.128, 0.246], [12.966, 0.017, 9.117], [1.843, 0.77, 14.385]], "Se": [[4.293, 6.694, 0.105], [12.406, 7.871, 12.077], [9.122, 5.779, 2.506], [6.915, 0.032, 0.498], [10.07, 10.734, 7.467], [11.004, 4.511, 1.835], [11.919, 6.398, 8.375], [2.053, 11.262, 8.699], [3.203, 12.07, 12.828], [11.632, 7.633, 4.972], [4.045, 2.016, 8.961], [1.41, 5.201, 2.239], [6.054, 4.822, 12.485], [9.614, 1.381, 10.629], [5.35, 7.683, 9.746], [0.148, 8.889, 7.151], [3.314, 14.418, 12.766], [12.23, 10.731, 2.584], [13.659, 8.284, 0.378], [1.321, 11.156, 1.268], [8.811, 14.193, 7.091], [10.439, 6.644, 11.744], [2.976, 3.45, 5.376], [7.976, 12.568, 14.446], [2.195, 14.368, 6.575], [7.358, 11.519, 3.687], [12.88, 11.231, 9.706], [12.763, 2.195, 8.178], [0.969, 11.402, 12.538], [4.208, 6.785, 3.93], [2.524, 5.6, 11.021], [13.798, 2.814, 1.429], [2.954, 8.621, 0.699], [6.802, 7.816, 12.656], [7.609, 12.585, 10.473], [0.046, 1.32, 4.715], [9.477, 10.104, 11.092], [6.466, 10.721, 7.321], [2.416, 2.969, 13.661], [6.572, 4.952, 5.264], [0.633, 8.404, 3.917], [9.617, 8.854, 0.353], [12.156, 11.511, 13.48], [8.256, 7.203, 7.24], [10.465, 13.226, 4.978], [5.824, 10.016, 12.557], [3.927, 7.517, 7.855], [0.104, 5.301, 5.86], [8.238, 2.119, 3.085], [11.85, 2.797, 12.569], [5.753, 1.202, 5.429], [0.359, 8.374, 9.45], [2.424, 0.959, 2.064], [3.884, 10.382, 4.223], [10.899, 0.583, 0.842], [0.416, 12.094, 4.777], [0.444, 14.485, 10.195], [3.4, 13.103, 8.287], [8.127, 9.327, 4.107], [6.093, 14.255, 9.823], [10.164, 4.044, 5.971], [8.607, 3.357, 13.841], [12.973, 13.332, 7.132], [5.149, 3.521, 2.023], [14.346, 5.55, 13.287], [14.321, 14.457, 13.819], [10.849, 0.946, 4.852], [0.873, 4.781, 8.028]], "Te": [[13.953, 3.771, 11.528], [6.525, 1.861, 13.425], [6.101, 10.894, 0.264], [5.48, 4.075, 8.491], [9.292, 12.783, 2.665], [3.949, 13.655, 2.498], [13.899, 13.888, 3.415], [7.817, 1.267, 8.797], [10.912, 13.823, 10.509]]}}, "run_times": ["melt and quench on a learned NEP in LAMMPS, and an anneal on PET-MAD-S 1.6, 6 runs (100 atoms): 855 to 1,400 s each on 4 vCPUs (AMD EPYC).", "r²SCAN+rVV10 relaxation in VASP, 6 runs (100 atoms): 320 to 1,471 s each on 16 vCPUs (AMD EPYC, Intel Xeon).", "r²SCAN response to a field in VASP, 4 runs (100 atoms): 1,056 to 2,818 s each on 16 vCPUs (AMD EPYC, Intel Xeon).", "r²SCAN+rVV10 force constants in VASP, 4 runs (100 atoms): 448 to 654 s each on 16 vCPUs (AMD EPYC).", "r²SCAN+rVV10 elastic constants in VASP, 6 runs (100 atoms): 786 to 1,167 s each on 16 vCPUs (AMD EPYC).", "HSE06 levels in VASP, 4 runs (100 atoms): 149 to 226 s each on 16 vCPUs (AMD EPYC).", "r²SCAN optical spectrum in VASP, 4 runs (100 atoms): 442 to 784 s each on 16 vCPUs (AMD EPYC)."]}